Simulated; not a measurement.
{"kind": "a ferroelectric domain wall in a random alloy", "material": "Al₀.₇₅₀Ga₀.₂₅₀N", "phase": "wurtzite (P6₃mc), whose non-polar parent has flat hexagonal layers. That phase is assumed, and needn't be the stable one, nor switch in practice", "condition": "on its own relaxed lattice", "wall": "180° wall on (21-30), an IDB* with a kink every 2½ cells, whose step moves those kinks", "method": "Plane-wave PAW DFT at 0 K, with no applied field and no zero-point energy, in the DFT code, whose builds are named with the runs below. The main method is r²SCAN+rVV10, on whose forces the structures were relaxed. The periodic cell has 216 sites and two walls, and is 28 Å long. It holds one random arrangement (number 2), with the guests spread evenly over the planes, and its lattice is the single domain's, relaxed in the host's shape. The wall's energy is the mean of four walls, from two cells in which the domains have changed places, so that the alloy's local preference for either domain cancels. One wall was then put at four places, 1.0 Å apart, which climbing elastic bands join. The learned potential PET-MAD proposed starts and steps. It relaxed 6 shaken copies of each single domain, 11 of each place of the wall and several starting paths for each band, and DFT tried the lowest. A copy of a single domain in which a row had reversed wasn't counted, though in a rich alloy one can be lower. The values in r²SCAN, PBEsol, LDA and HSE06 are single points on the main method's structures, stretched as each one's lattice of the pure host is, which tend to agree better than separate relaxations would. In a rich alloy the pure host's stretch leaves the other methods under stress. The DFT code's energies are on a shifted 2×2×1 k-mesh, at a cutoff of 540 eV (510 in HSE06). Its search for lower electronic states was on for each of those points, which were closed shells, without spin. Each step reverses only two columns, so its barrier goes by the few cations in those, and no mean is given.", "numerical_checks": "One arrangement in a small cell is only a sample. Along one series of AlScN the wall's energy strayed from a smooth trend by up to about 20%. Barriers hold only for the cell that is named, since in AlN eight lone defects' effects on one changed by 100% of their mean size, on average, in a cell of twice the area.", "series": ["The 180° wall on (21-30), an IDB* with a kink every 2½ cells, whose step moves those kinks, in AlN alloyed with Ga, in arrangement 2, changing the share of its Al that is replaced", "The 180° wall on (21-30), an IDB* with a kink every 2½ cells, whose step moves those kinks, in AlN with about 25% of its Al replaced, in arrangement 2, changing the guests"], "lab_check": "No measured barrier or binding energy was found, nor any directly measured wall energy, so those are unchecked. The main method met five of six marks on walls' structure and gap, which were set beforehand. At GaN's (10-10) wall one domain's Ga layers lie 7.5 pm along c from the other's N layers, against a measured 8 ± 1 (7% less), and the wall expands by 4.7 pm, against 0 ± 4, which is the miss (1.7% of the planes' spacing; Labat et al., doi:10.1021/acsnano.5b03857). That plane is lower than (11-20), as is seen. The gap there is unchanged within 0.4%, where luminescence suggests a fall of 0.55% (arXiv:1607.04036). That met its mark only barely, so small changes of a gap shouldn't be trusted. In GaN with 31% Sc, the steps between facing columns are 2% larger for the metals, and 15% smaller for N, than those imaged in a film that its authors modelled at that share (arXiv:2312.08645).", "wall_energy_mJ_per_m2": {"r²SCAN+rVV10": 322, "r²SCAN": 306, "PBEsol": 312, "LDA": 330, "HSE06": 307}, "agreement": "The methods agree on the sign of the wall's energy, and span 7% of the largest value.", "frame": "The wall lies in the xy plane, with the domain A above it and B below, and a step moves it upwards, so that B grows. From the non-polar parent, A's cations are shifted against its anions towards +x, and B's towards −x, and at a 90° wall both towards +z as well. A row is a line of atoms along x.", "steps": [{"band": 1, "cations_in_the_rows_that_reverse": {"Al": 3, "Ga": 1}, "barrier_upwards_and_downwards_eV": {"r²SCAN+rVV10": [1.123, 1.139], "r²SCAN": [1.126, 1.143], "PBEsol": [1.028, 1.044], "LDA": [1.068, 1.083], "HSE06": [1.108, 1.127]}}, {"band": 2, "cations_in_the_rows_that_reverse": {"Ga": 1, "Al": 3}, "barrier_upwards_and_downwards_eV": {"r²SCAN+rVV10": [1.136, 1.157], "r²SCAN": [1.14, 1.161], "PBEsol": [1.041, 1.062], "LDA": [1.082, 1.099], "HSE06": [1.128, 1.147]}}, {"band": 3, "cations_in_the_rows_that_reverse": {"Al": 3, "Ga": 1}, "barrier_upwards_and_downwards_eV": {"r²SCAN+rVV10": [1.167, 1.116], "r²SCAN": [1.17, 1.12], "PBEsol": [1.073, 1.023], "LDA": [1.109, 1.068], "HSE06": [1.155, 1.108]}}], "in_r²SCAN+rVV10": {"lattice_Å": {"a": 3.12, "c": 5.031}, "shift_between_the_domains_as_a_share_of_the_pure_host's": 1.028, "wall's_area_in_the_cell_Å2": 83.1, "pure_host's_wall_energy_mJ_per_m2": 292, "bonds_and_charges": {"about": "An ion's neighbours are the counter-ions within 1.27 times the mean of its three shortest bonds.", "in_a_single_domain": {"Ga": {"ions_by_number_of_neighbours": {"4": 27}, "shortest_mean_longest_bond_Å": [1.925, 1.941, 1.962], "least_and_most_Bader_charge": [1.65, 1.67]}, "N": {"least_and_most_Bader_charge": [-2.5, -1.88]}, "Al": {"ions_by_number_of_neighbours": {"4": 81}, "shortest_mean_longest_bond_Å": [1.872, 1.891, 1.913], "least_and_most_Bader_charge": [2.5, 2.5]}}, "within_2.9_Å_of_the_walls": {"Ga": {"ions_by_number_of_neighbours": {"4": 12}, "shortest_mean_longest_bond_Å": [1.897, 1.935, 1.996], "least_and_most_Bader_charge": [1.66, 1.68]}, "N": {"least_and_most_Bader_charge": [-2.5, -1.88]}, "Al": {"ions_by_number_of_neighbours": {"4": 36}, "shortest_mean_longest_bond_Å": [1.845, 1.884, 1.928], "least_and_most_Bader_charge": [2.5, 2.51]}}}}, "gap_on_the_k-mesh,_which_misses_Γ,_in_a_single_domain_and_with_the_walls_eV": {"r²SCAN+rVV10": [4.96, 4.86], "HSE06": [5.79, 5.7]}, "structure_in_r²SCAN+rVV10": {"about": "The atoms within 2.9 Å of the plane where the domains were joined, in Å.", "cell": [[10.062, 0.0, 0.0], [0.0, 8.256, 0.0], [0.002, 2.95, 27.659]], "atoms": ["Ga -0.444 2.367 -2.735", "N 2.694 2.367 -2.749", "Al 4.595 2.355 -2.735", "N 7.674 2.363 -2.739", "Al 2.076 4.122 -2.404", "N 0.187 4.167 -2.381", "Al 7.107 4.128 -2.399", "N 5.218 4.097 -2.390", "Al -0.450 7.660 -1.703", "N 2.666 7.691 -1.757", "Ga 4.600 7.676 -1.720", "N 7.720 7.668 -1.718", "Al 2.096 1.181 -1.417", "N 0.185 1.130 -1.414", "Al 7.121 1.166 -1.407", "N 5.209 1.207 -1.397", "Al -0.436 4.756 -0.716", "N 2.695 4.701 -0.736", "Al 4.609 4.729 -0.737", "N 7.713 4.723 -0.732", "Ga 2.089 6.473 -0.383", "N 0.099 6.493 -0.347", "Al 7.145 6.462 -0.385", "N 5.235 6.436 -0.402", "Ga 0.252 1.780 0.408", "N 2.237 1.766 0.371", "Al 5.300 1.787 0.383", "N 7.225 1.770 0.386", "Al 2.789 3.505 0.721", "N -0.338 3.562 0.735", "Al 7.812 3.508 0.706", "N 4.698 3.506 0.678", "Al 0.245 7.086 1.434", "N 2.163 7.107 1.454", "Ga 5.284 7.091 1.417", "N 7.279 7.074 1.396", "Al 2.787 0.592 1.721", "N -0.360 0.568 1.774", "Al 7.818 0.579 1.710", "N 4.677 0.630 1.720", "Al 0.287 4.135 2.401", "N 2.181 4.129 2.391", "Ga 5.307 4.123 2.388", "N 7.246 4.160 2.370", "Al 2.751 5.896 2.754", "N -0.320 5.886 2.764", "Al 7.850 5.901 2.736", "N 4.635 5.889 2.752"]}, "run_times": ["r²SCAN+rVV10 relaxation of the unit cell, with starts or steps proposed by the learned potential PET-MAD, and its Berry phases (4 atoms): 26 s on 8 vCPUs (AMD EPYC).", "r²SCAN+rVV10 relaxations and elastic bands of a clean wall in the DFT code, with starts or steps proposed by the learned potential PET-MAD (108 atoms): 710 s on 8 vCPUs (AMD EPYC).", "r²SCAN+rVV10 single points, with a search for lower electronic states (108 atoms): 142 s on 8 vCPUs (AMD EPYC).", "r²SCAN+rVV10 relaxations of the alloy's two single domains, in the DFT code, with starts or steps proposed by the learned potential PET-MAD (216 atoms): 329 s on 16 vCPUs (Intel Xeon).", "r²SCAN+rVV10 relaxations of the alloy with the wall at one place, in the DFT code, with starts or steps proposed by the learned potential PET-MAD, 5 runs (216 atoms): 193 to 297 s each on 16 vCPUs (AMD EPYC, Intel Xeon).", "r²SCAN+rVV10 elastic bands of one step of the wall, in the DFT code, with starts or steps proposed by the learned potential PET-MAD, 3 runs (216 atoms): 967 to 1,217 s each on 16 vCPUs (AMD EPYC).", "r²SCAN+rVV10 single points, with a search for lower electronic states (216 atoms): 607 s on 16 vCPUs (AMD EPYC).", "r²SCAN relaxation of the unit cell, with starts or steps proposed by the learned potential PET-MAD, and its Berry phases (4 atoms): 22 s on 8 vCPUs (AMD EPYC).", "r²SCAN single points, with a search for lower electronic states (216 atoms): 500 s on 16 vCPUs (AMD EPYC).", "PBEsol relaxation of the unit cell, with starts or steps proposed by the learned potential PET-MAD, and its Berry phases (4 atoms): 20 s on 8 vCPUs (AMD EPYC).", "PBEsol single points, with a search for lower electronic states (216 atoms): 323 s on 16 vCPUs (AMD EPYC).", "LDA relaxation of the unit cell, with starts or steps proposed by the learned potential PET-MAD, and its Berry phases (4 atoms): 17 s on 8 vCPUs (AMD EPYC).", "LDA single points, with a search for lower electronic states (216 atoms): 305 s on 16 vCPUs (AMD EPYC).", "HSE06 relaxation of the unit cell, with starts or steps proposed by the learned potential PET-MAD (4 atoms): 19 s on 8 vCPUs (AMD EPYC).", "HSE06 single points, with a search for lower electronic states (216 atoms): 125 s on one H200."]}